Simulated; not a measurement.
{"formula": "Hf4Co3Ir", "space_group": "R-3m", "property": "orbital make-up of the electronic states", "method": {"name": "r²SCAN, with Löwdin's projections of the states", "program": "our DFT code", "known_error": "In our tests on 61 crystals, our DFT code and VASP agreed within 0.05 eV on a centre and 1 point on a share nine times in ten, but another choice of orbitals often changes a share by 10 to 60% of itself, and typically moves a centre by 0.1 eV, or by 0.3 for an early metal's d and 0.7 for a metal's p."}, "notes": ["Our DFT code projects the states on free atoms' orbitals, made orthogonal by Löwdin's method, and our own script averages over energy, so counts and shares are approximate.", "A shell's centre is the mean energy of the middle 80% of its filled states, over all its element's atoms, and its marks are the means around their 10% and 90% points. Its count includes its share of the bonds, so a formally empty shell has one too.", "Energies are from the Fermi level, and states are counted down to −12 eV, or −17 for Hf 5d. A shell may have gaps between its marks, so its centre is a mean and needn't be a level. Weight in a distant band can pull a mark far out, and the centre too.", "Densities of states are of both spins, and are converged to about 5%, except beside narrow peaks and in dips. Those at the Fermi level are averaged over about 0.1 eV, so beside a steep edge they take in its tail.", "The rest of the states lies in shells that aren't named, such as most elements' outer s, or in no orbital, as between the atoms. Most metals' empty p shells aren't projected on, so their neighbours' counts and shares take in part of that weight.", "These states are calculated without spin–orbit coupling, which would split Hf 5d and Ir 5d.", "The remaining notes are on the crystal's structure and ground state.", "r²SCAN can give a metal moments that are too large, or that the real one lacks, and can choose the wrong order."], "values": {"filled_shells": {"Hf 5d": {"electrons_per_atom": 3.1, "centre_eV": -2.84, "lower_mark_eV": -5.0, "upper_mark_eV": -0.7}, "Co 3d": {"electrons_per_atom": 7.7, "centre_eV": -2.57, "lower_mark_eV": -4.1, "upper_mark_eV": -1.5}, "Ir 5d": {"electrons_per_atom": 7.9, "centre_eV": -3.84, "lower_mark_eV": -5.0, "upper_mark_eV": -2.2}}, "states_at_the_fermi_level_per_eV_per_atom": 0.4, "mean_states_per_eV_per_atom_in_ranges_from_the_fermi_level": {"−1.5 to 0 eV": 0.57, "−0.3 to 0 eV": 0.42, "0 to 0.3 eV": 0.42, "0 to 1.5 eV": 0.83}, "shares_at_the_fermi_level_percent": {"Hf 5d": 63, "Co 3d": 14, "Ir 5d": 3, "the rest": 20}, "states_at_the_fermi_level_per_eV_per_atom_of_its_element": {"Hf 5d": 0.5, "Co 3d": 0.15, "Ir 5d": 0.099}}, "structure": {"cell": {"a": 4.523, "c": 22.192}, "sites": [["Hf", "6c", 0, 0, 0.1231], ["Hf", "6c", 0, 0, 0.373], ["Co", "3a", 0, 0, 0], ["Co", "6c", 0, 0, 0.2503], ["Ir", "3b", 0, 0, 0.5]], "relaxed_in": "r²SCAN", "starting_structure": "a calculated one from the Alexandria database"}, "ground_state": {"method": "r²SCAN", "program": "our DFT code", "energy_above_hull_meV_per_atom": 0, "magnetic_order": "ferromagnetic"}, "notes_on_the_results": {"notes": ["Within 1.5 eV of the Fermi level the density of states, per eV and atom and averaged over about 0.1 eV, is highest (1.52) at the lower end of that range. Within 1.5 eV of the Fermi level it is lowest (0.35) at −0.55 eV."]}, "run_times": {"this_property": ["Our DFT code, r²SCAN single point with density of states (8 atoms, 9×9×9 k-mesh, 17×17×17 k-mesh for the density of states, spin-polarised): 82 s on 16 vCPUs (AMD EPYC)."]}}